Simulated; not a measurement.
{"formula": "Ba4SrRu3O12", "space_group": "P6_3mc", "property": "band gap", "method": {"name": "HSE06, without phonons or spin–orbit coupling", "program": "dft", "known_error": "In our one test on a magnet of a 4d or 5d metal HSE06's gap was about 2 eV wider than the measured one, and in 44 magnetic insulators of 3d metals it missed by 0.7 eV on average."}, "notes": ["The least direct gap is taken within one spin.", "The remaining notes are on the crystal's structure and ground state.", "r²SCAN can choose the wrong magnetic order, or give one to a crystal that really has none."], "caution": "The crystal's structure or ground state is in some doubt; see the notes after the results.", "structure": {"cell": {"a": 5.878, "c": 19.72}, "sites": [["Ba", "2a", 0, 0, 0], ["Ba", "2b", "1/3", "2/3", 0.1241], ["Ba", "2b", "1/3", "2/3", 0.3439], ["Ba", "2b", "1/3", "2/3", 0.738], ["Sr", "2b", "1/3", "2/3", 0.9311], ["Ru", "2a", 0, 0, 0.1725], ["Ru", "2a", 0, 0, 0.303], ["Ru", "2b", "1/3", "2/3", 0.5594], ["O", "6c", 0.1549, 0.8451, 0.855], ["O", "6c", 0.1555, 0.8445, 0.2352], ["O", "6c", 0.1662, 0.8338, 0.6195], ["O", "6c", 0.486, 0.514, 0.507]], "relaxed_in": "r²SCAN", "starting_structure": "a guess, made by putting other elements into another crystal's structure, and relaxing or resizing it with learned potentials"}, "values": {"band_gap_eV": 1.71, "gap_type": "between opposite spins", "valence_top_at": "K", "conduction_bottom_at": "M", "least_direct_gap_eV": 1.83, "least_direct_gap_at": "M"}, "ground_state": {"method": "r²SCAN", "program": "dft", "energy_above_hull_meV_per_atom": 5, "band_gap_eV": 0.65, "magnetic_order": "ferrimagnetic"}, "notes_on_the_results": {"notes": ["The valence top is in the minority spin, and the conduction bottom in the other.", "The remaining notes are on the crystal's structure and ground state.", "The ground state leaves out spin–orbit coupling, which is strong on Ru, and can change or remove the moments, and with them the order and any gap."]}, "run_times": {"this_property": ["HSE06 single point with band energies (40 atoms, 32 k-points, bands at 3 k-points, spin-polarised): 2.1 min on 32 vCPUs (AMD EPYC)."]}}